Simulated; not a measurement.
{"formula": "C17H14O5S", "space_group": "P-1", "property": "electric field gradients and quadrupole couplings", "method": {"name": "r²SCAN+rVV10", "program": "dft", "known_error": "In our tests on 74 crystals, 83 quadrupole couplings of various elements lay typically 10% from the measured ones, and within 25% four times in five, though small ones can be far off."}, "notes": ["The gradients are for atoms at rest. Vzz is the tensor's principal value of largest size. A coupling is the size of eQVzz/h, for the isotope's tabulated quadrupole moment Q (Stone, IAEA, INDC(NDS)-0833, 2021). A site's number counts its element's sites in the structure's order.", "Our tests had no ²H. Where water or a CH₃, NH₃ or NH₄ group turns, a measured coupling is an average, and can be far smaller.", "The remaining notes are on the crystal's structure and ground state.", "In a crystal of molecules, the gap in r²SCAN+rVV10 was typically 35 to 45% narrower than by G₀W₀ in our tests."], "caution": "Some of these results are doubtful; see the notes after them.", "structure": {"cell": {"a": 7.301, "b": 8.019, "c": 13.102, "alpha": 88.87, "beta": 86.56, "gamma": 75.82}, "sites": [["C", "2i", 0.0183, 0.22, 0.3414], ["C", "2i", 0.0116, 0.2803, 0.6291], ["C", "2i", 0.0445, 0.7173, 0.5529], ["C", "2i", 0.0644, 0.2073, 0.5321], ["C", "2i", 0.1166, 0.2223, 0.7135], ["C", "2i", 0.1347, 0.7916, 0.9753], ["C", "2i", 0.1986, 0.5851, 0.5341], ["C", "2i", 0.2231, 0.0674, 0.5225], ["C", "2i", 0.2545, 0.5147, 0.434], ["C", "2i", 0.2521, 0.469, 0.9914], ["C", "2i", 0.2489, 0.6212, 0.9366], ["C", "2i", 0.2744, 0.0868, 0.6992], ["C", "2i", 0.328, 0.0056, 0.6055], ["C", "2i", 0.3513, 0.3107, 0.9529], ["C", "2i", 0.353, 0.6114, 0.8429], ["C", "2i", 0.4477, 0.3053, 0.8575], ["C", "2i", 0.4508, 0.4545, 0.8022], ["H", "2i", 0.0263, 0.0829, 0.3345], ["H", "2i", 0.0012, 0.8294, 0.937], ["H", "2i", 0.0771, 0.7088, 0.7139], ["H", "2i", 0.0762, 0.2829, 0.7873], ["H", "2i", 0.1006, 0.7886, 0.0574], ["H", "2i", 0.1609, 0.2363, 0.3222], ["H", "2i", 0.1766, 0.4746, 0.0656], ["H", "2i", 0.21, 0.892, 0.9597], ["H", "2i", 0.2638, 0.0065, 0.4488], ["H", "2i", 0.2869, 0.5246, 0.5946], ["H", "2i", 0.3542, 0.1938, 0.9963], ["H", "2i", 0.3583, 0.7284, 0.8011], ["H", "2i", 0.4482, 0.8953, 0.5989], ["H", "2i", 0.4709, 0.551, 0.2708], ["O", "2i", 0.1418, 0.5862, 0.355], ["O", "2i", 0.3416, 0.0095, 0.1231], ["O", "2i", 0.3502, 0.8662, 0.2935], ["O", "2i", 0.3886, 0.3959, 0.4111], ["O", "2i", 0.3811, 0.0243, 0.783], ["S", "2i", 0.4412, 0.8934, 0.1969]], "relaxed_in": "r²SCAN+rVV10", "starting_structure": "a measured one from the Crystallography Open Database"}, "values": {"sites": {"C1": {"Vzz_1e21_V_per_m2": 0.98, "asymmetry": 0.36}, "C2": {"Vzz_1e21_V_per_m2": -3.61, "asymmetry": 0.27}, "C3": {"Vzz_1e21_V_per_m2": 4.14, "asymmetry": 0.29}, "C4": {"Vzz_1e21_V_per_m2": 1.87, "asymmetry": 0.3}, "C5": {"Vzz_1e21_V_per_m2": 1.73, "asymmetry": 0.14}, "C6": {"Vzz_1e21_V_per_m2": 0.77, "asymmetry": 0.28}, "C7": {"Vzz_1e21_V_per_m2": 1.73, "asymmetry": 0.84}, "C8": {"Vzz_1e21_V_per_m2": 3.24, "asymmetry": 0.2}, "C9": {"Vzz_1e21_V_per_m2": -3.88, "asymmetry": 0.29}, "C10": {"Vzz_1e21_V_per_m2": 2.68, "asymmetry": 0.14}, "C11": {"Vzz_1e21_V_per_m2": 3.66, "asymmetry": 0.17}, "C12": {"Vzz_1e21_V_per_m2": -3.81, "asymmetry": 0.69}, "C13": {"Vzz_1e21_V_per_m2": 2.58, "asymmetry": 0.3}, "C14": {"Vzz_1e21_V_per_m2": 3.28, "asymmetry": 0.25}, "C15": {"Vzz_1e21_V_per_m2": 2.82, "asymmetry": 0.04}, "C16": {"Vzz_1e21_V_per_m2": -2.21, "asymmetry": 0.48}, "C17": {"Vzz_1e21_V_per_m2": 3.49, "asymmetry": 0.29}, "H1": {"Vzz_1e21_V_per_m2": 2.78, "asymmetry": 0.04, "isotope": "2H", "quadrupole_coupling_size_MHz": 0.192, "highest_NQR_line_MHz": 0.146}, "H2": {"Vzz_1e21_V_per_m2": 2.72, "asymmetry": 0.03, "isotope": "2H", "quadrupole_coupling_size_MHz": 0.188, "highest_NQR_line_MHz": 0.142}, "H3": {"Vzz_1e21_V_per_m2": 2.82, "asymmetry": 0.04, "isotope": "2H", "quadrupole_coupling_size_MHz": 0.195, "highest_NQR_line_MHz": 0.148}, "H4": {"Vzz_1e21_V_per_m2": 2.92, "asymmetry": 0.07, "isotope": "2H", "quadrupole_coupling_size_MHz": 0.201, "highest_NQR_line_MHz": 0.155}, "H5": {"Vzz_1e21_V_per_m2": 2.84, "asymmetry": 0.04, "isotope": "2H", "quadrupole_coupling_size_MHz": 0.196, "highest_NQR_line_MHz": 0.149}, "H6": {"Vzz_1e21_V_per_m2": 2.73, "asymmetry": 0.03, "isotope": "2H", "quadrupole_coupling_size_MHz": 0.188, "highest_NQR_line_MHz": 0.143}, "H7": {"Vzz_1e21_V_per_m2": 2.87, "asymmetry": 0.07, "isotope": "2H", "quadrupole_coupling_size_MHz": 0.198, "highest_NQR_line_MHz": 0.152}, "H8": {"Vzz_1e21_V_per_m2": 2.8, "asymmetry": 0.04, "isotope": "2H", "quadrupole_coupling_size_MHz": 0.193, "highest_NQR_line_MHz": 0.147}, "H9": {"Vzz_1e21_V_per_m2": 2.77, "asymmetry": 0.06, "isotope": "2H", "quadrupole_coupling_size_MHz": 0.192, "highest_NQR_line_MHz": 0.147}, "H10": {"Vzz_1e21_V_per_m2": 2.9, "asymmetry": 0.09, "isotope": "2H", "quadrupole_coupling_size_MHz": 0.2, "highest_NQR_line_MHz": 0.155}, "H11": {"Vzz_1e21_V_per_m2": 2.76, "asymmetry": 0.06, "isotope": "2H", "quadrupole_coupling_size_MHz": 0.191, "highest_NQR_line_MHz": 0.146}, "H12": {"Vzz_1e21_V_per_m2": 2.84, "asymmetry": 0.06, "isotope": "2H", "quadrupole_coupling_size_MHz": 0.196, "highest_NQR_line_MHz": 0.15}, "H13": {"Vzz_1e21_V_per_m2": 2.78, "asymmetry": 0.07, "isotope": "2H", "quadrupole_coupling_size_MHz": 0.192, "highest_NQR_line_MHz": 0.147}, "H14": {"Vzz_1e21_V_per_m2": 2.84, "asymmetry": 0.04, "isotope": "2H", "quadrupole_coupling_size_MHz": 0.196, "highest_NQR_line_MHz": 0.149}, "O1": {"Vzz_1e21_V_per_m2": 15.1, "asymmetry": 0.15, "Vzz_axis": "at 26° to its shortest bond (to C)", "isotope": "17O", "quadrupole_coupling_size_MHz": 9.32, "highest_NQR_line_MHz": 2.78}, "O2": {"Vzz_1e21_V_per_m2": 11.6, "asymmetry": 0.11, "Vzz_axis": "towards a neighbouring S", "isotope": "17O", "quadrupole_coupling_size_MHz": 7.19, "highest_NQR_line_MHz": 2.15}, "O3": {"Vzz_1e21_V_per_m2": 11.2, "asymmetry": 0.19, "Vzz_axis": "towards a neighbouring S", "isotope": "17O", "quadrupole_coupling_size_MHz": 6.94, "highest_NQR_line_MHz": 2.07}, "O4": {"Vzz_1e21_V_per_m2": -14.2, "asymmetry": 0.14, "Vzz_axis": "at 89° to its shortest bond (to C)", "isotope": "17O", "quadrupole_coupling_size_MHz": 8.8, "highest_NQR_line_MHz": 2.63}, "O5": {"Vzz_1e21_V_per_m2": 16.6, "asymmetry": 0.99, "isotope": "17O", "quadrupole_coupling_size_MHz": 10.3, "highest_NQR_line_MHz": 2.73}, "S": {"Vzz_1e21_V_per_m2": 8.39, "asymmetry": 0.12, "isotope": "33S", "quadrupole_coupling_size_MHz": 14.1, "highest_NQR_line_MHz": 7.06}}}, "ground_state": {"method": "r²SCAN+rVV10", "program": "dft", "energy_above_hull_meV_per_atom": 222, "magnetic_order": "none"}, "notes_on_the_results": {"notes": ["By Löwdin's projections, O1's p orbital along the axis of Vzz holds 1.27 electrons, and the two across it 1.70 each on average; O4's p orbital along the axis of Vzz holds 1.81 electrons, and the two across it 1.48 each on average; O5's p orbital along the axis of Vzz holds 1.31 electrons, and the two across it 1.75 each on average. These counts move charge from anions to cations, so they compare only between sites with like neighbours, and to about 0.03 electron. In our tests such counts followed large changes of a gradient, but not always those of about 10%.", "Where the asymmetry is near 1, Vzz's sign and axis say little."]}, "run_times": {"this_property": ["r²SCAN+rVV10 single point with electric field gradients (74 atoms, 60 k-points): 20 s on 16 vCPUs (AMD EPYC).", "r²SCAN+rVV10 single point (74 atoms, 60 k-points): 88 s on 16 vCPUs (Intel Xeon).", "Together these used 29 vCPU-minutes."]}}